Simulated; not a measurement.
{"step": "SiI3* → SiI2* + I*", "face": "CoSi₂(111)", "about": "Part of a network of reactions for the thermal atomic layer deposition of CoSi2 on itself. The slab was cut from the crystal at rev-vdW-DF2's lattice (a = 5.349 Å), and is 10.7 Å thick, with its lowest 50% of atoms held and Si outermost. In rev-vdW-DF2 it had the lowest surface energy of 18 endings of 9 low-index faces that aren't polar, each in its smallest cell, at chemical potentials midway between those of the film's equilibria with its two neighbouring solids. In rev-vdW-DF2's tests of this slab with Cl, CO and an adatom, a finer k-mesh than the energies' moved an energy of adsorption by up to 0.02 eV (1.6%), a wider cell (where the site was the same) by 0.01 eV (1.2%), and more held layers by 0.09 eV (7.5%), where the percentages are of those energies' mean size.", "method": "Plane-wave PAW DFT in our DFT code. rev-vdW-DF2 made the structures and vibrations, from starts that learned potentials proposed, and r²SCAN+rVV10, optB88-vdW and RPBE are single points on those structures. optB88-vdW is close kin to rev-vdW-DF2, so their agreement shows little, and RPBE has no dispersion, so it binds large fragments too weakly. A star marks what is adsorbed. Each fragment is alone in its cell on a clean face, where a film that grows is crowded and rough. Energies are electronic, with no zero-point energy unless they say so. The slab is Co36Si72, with its lowest 54 atoms held, in a cell of 1.12 nm² by 27.5 Å, with a dipole correction. Its k-mesh is 2×2 shifted for structures and 3×3 shifted for energies, which are extrapolated from a Gaussian smearing of 0.2 eV. Each energy had a search for lower electronic states. rev-vdW-DF2's also tested for a magnet, and the other methods have spin only where it found one. Wavenumbers are with the slab held still, so by the reduced mass the stretch of a bond to one of its atoms is too low, by up to about half where that atom is much the lighter. Reactants and products are each at their lowest found, and apart, from runs that aren't among those timed here. Atoms count as bonded within 1.22 times the sum of their covalent radii plus 0.1 Å, and hollows of different stacking aren't told apart.", "search": "The learned potential PET-MAD began 18 scans and 40 guesses with the bonds half made, and refined the lowest, which it also tried at 24 other places. Another learned potential climbed from 32 copies of the lowest tops. DFT tried 3 of the lowest paths, and a lower one may exist. Moves between sites and conformers are taken to be faster than the step. One calculator jumped between all these structures, which is the likely cause of any warning on its trajectory's energy.", "known_errors": ["Against 15 barriers of small molecules on Ru, Rh, Ir and NiAl, derived from measurements (three are those of functionals that match molecular beams, one of them RPBE), the mean absolute error was 0.41 eV (46% of the mean size) in rev-vdW-DF2, 0.50 (55%) in r²SCAN+rVV10, 0.35 (39%) in optB88-vdW and 0.16 (18%) in RPBE. On average rev-vdW-DF2 put the 7 from the gas 0.56 eV (77%) too low, the 5 splittings on the surface 0.29 eV (31%) too low and the 3 recombinations 0.28 eV (22%) too high. In rev-vdW-DF2, 29 differences between them of over 0.2 eV (0.87 on average) were 58% off, and 86% had the right sign. So rev-vdW-DF2 missed our pass mark (0.2 eV and 25%, with differences under 50% off and 85% right in sign). RPBE met it. Trends between faces are barely tested. No measured case had a halogen, a precursor or a large ligand, or was on Mo or a silicide.", "A random 162 steps were searched again on PET-MAD alone, about three times as hard and from another seed. In rev-vdW-DF2 its top was over 0.1 eV lower (about 14% of a typical barrier) in 24, and that much higher in 11. Only 10 of the lower ones were converged saddles that lead to the products, and those were at most 0.5 eV lower.", "As a test of the program alone, VASP made r²SCAN+rVV10 single points on the same structures for 1099 steps of smaller fragments without spin. Its barriers differed from our DFT code's by a mean 0.004 eV (0.6% of their mean size), and by at most 0.03."], "outcome": "The top is a saddle that was converged on DFT's forces, with a negative curvature along its mode. DFT relaxations from its two sides gave the structures before and after it. Those could stop at 0.05 eV/Å, so either may be a shelf and no true minimum.", "top_above_the_reactants_eV": {"rev-vdW-DF2": 0.04, "r²SCAN+rVV10": -0.03, "optB88-vdW": 0.06, "RPBE": 0.1, "range": "0.13 eV, of values near zero (0.09 eV without RPBE)"}, "reaction_energy_eV": {"rev-vdW-DF2": -0.42, "r²SCAN+rVV10": -0.58, "optB88-vdW": -0.38, "RPBE": -0.42, "range": "0.20 eV, 44% of their mean size (0.20 eV without RPBE)", "signs": "agree"}, "rates": {"about": "By transition-state theory, at kT/h over the highest in free energy of the top and the two sides, with no tunnelling, diffusion or count of equivalent paths. Where two fragments meet, a constant is per site, and is to be multiplied by both coverages. The adsorbate's atoms vibrate harmonically on a rigid slab, with imaginary modes and those under 50 cm⁻¹ raised to that, which understates the entropy of what is loosely bound.", "°C": [200, 300, 400], "forward": {"rev-vdW-DF2_zero_point_change_to_the_top_eV": -0.01, "rev-vdW-DF2_prefactor_over_the_top_at_300_°C_per_s": "1.7e+12", "log10_rate_constant_per_s": {"rev-vdW-DF2": [11.9, 12.0, 12.0], "r²SCAN+rVV10": [12.6, 12.5, 12.5], "optB88-vdW": [11.7, 11.8, 11.9], "RPBE": [11.3, 11.4, 11.6], "range": [1.3, 1.1, 0.9], "range_without_RPBE": [0.9, 0.7, 0.6]}}, "backward": {"rev-vdW-DF2_zero_point_change_to_the_top_eV": -0.01, "rev-vdW-DF2_prefactor_over_the_top_at_300_°C_per_s": "1.7e+12", "log10_rate_constant_per_s": {"rev-vdW-DF2": [7.5, 8.3, 8.9], "r²SCAN+rVV10": [6.4, 7.4, 8.1], "optB88-vdW": [7.7, 8.5, 9.0], "RPBE": [6.8, 7.8, 8.5], "range": [1.3, 1.1, 0.9], "range_without_RPBE": [1.3, 1.1, 0.9]}}}, "in_rev-vdW-DF2": {"apart": {"SiI3*": "I to 1 Si (×3); Si to 1 Co and 3 Si", "I*": "I to 1 Co and 1 Si", "SiI2*": "Si to 1 Co and 1 Si"}, "along_the_path": {"before": {"eV_against_the_top_on_the_structures_mesh": -0.05, "parting_Si2–I3_Å": 2.57, "bonded": "I to 1 Si (×3); Si to 1 Co and 3 Si"}, "top": {"eV_against_the_top_on_the_structures_mesh": 0.0, "parting_Si2–I3_Å": 2.71, "bonded": "Si to 1 Co and 1 Si; I to 1 Si"}, "after": {"eV_against_the_top_on_the_structures_mesh": -0.42, "parting_Si2–I3_Å": 3.91, "bonded": "Si to 1 Co and 2 Si; I to 1 Co and 1 Si"}}, "at_the_top": {"bonds_to_the_slab_Å": {"Si2–Co(s)": [2.21], "Si2–Si(s)": [2.78], "I3–Si(s)": [2.9]}, "own_bonds_Å": {"I1–Si2": 2.54, "Si2–I3": 2.71, "Si2–I4": 2.52}, "bader_charge_e": -0.08, "bader_charges_e": {"I1": -0.37, "Si2": 0.98, "I3": -0.29, "I4": -0.4}, "work_function_eV": {"clean": 5.15, "with_it": 4.95}, "d_band_centre_of_the_bonded_atoms_when_clean_eV": -1.26, "largest_move_of_a_slab_atom_Å": 0.25, "wavenumbers_cm-1": "21i 15 22 46 51 62 77 81 114 215 317 368", "structure_Å": "I1 0.00 0.00 3.14; Si2 -0.73 -2.00 1.77; I3 -3.34 -2.13 2.53; I4 0.08 -3.93 3.17; Co(s) -0.59 -1.93 -0.43; Si(s) -2.52 -3.08 -0.07"}}, "run_times": ["a search for a fragment's poses with the learned potential PET-MAD (112 atoms): 786 s on 16 vCPUs (AMD EPYC).", "a search for a step's saddles with the learned potential PET-MAD (112 atoms): 2,173 s on 16 vCPUs (AMD EPYC).", "rev-vdW-DF2 search for a saddle and its ends in our DFT code, with the learned potential PET-MAD choosing the steps, 2 runs (112 atoms): 631 to 884 s each on 16 vCPUs (AMD EPYC).", "rev-vdW-DF2 relaxation of a slab in our DFT code (108 atoms): 32 s on 16 vCPUs (AMD EPYC).", "rev-vdW-DF2 single point on a slab in our DFT code, with a search for lower electronic states, 3 runs (108 to 112 atoms): 19 to 455 s each on 16 vCPUs (AMD EPYC).", "r²SCAN+rVV10 single point on a slab in our DFT code, with a search for lower electronic states, 2 runs (108 to 112 atoms): 115 to 221 s each on 16 vCPUs (AMD EPYC).", "optB88-vdW single point on a slab in our DFT code, with a search for lower electronic states, 2 runs (108 to 112 atoms): 45 to 85 s each on 16 vCPUs (AMD EPYC).", "RPBE single point on a slab in our DFT code, with a search for lower electronic states, 2 runs (108 to 112 atoms): 34 to 47 s each on 16 vCPUs (AMD EPYC).", "searches for saddles and their ends with a learned potential, and not DFT (112 atoms): 13 s on one shared H100.", "rev-vdW-DF2 force constants of an adsorbate by finite differences in our DFT code (112 atoms): 569 s on 16 vCPUs (AMD EPYC)."]}